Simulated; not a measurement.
{"formula": "ScTi2SnN", "space_group": "P4/mmm", "property": "Bader charges", "method": {"name": "r²SCAN, with Bader's analysis of the density", "program": "our DFT code", "known_error": "In our tests on over 100 crystals, our DFT code's and VASP's mean charges of an element differed by 0.01 e in the median, and by about 0.3 e at most, in perchlorates, where our DFT code's match a calculation with all the electrons."}, "notes": ["A Bader charge is not an oxidation state: in a salt it's usually smaller, and in an alloy it also counts how the atoms share the space.", "Our own script averages the atoms' charges, and gives any maximum of the density on a bond between two like atoms of a non-metal or metalloid to those atoms.", "Electrons between the atoms, as in an electride, count as an atom's unless the density has a maximum there.", "The values leave out spin–orbit coupling.", "The remaining notes are on the crystal's structure and ground state.", "r²SCAN can give a metal moments that are too large, or that the real one lacks, and can choose the wrong order."], "values": {"mean_charges_e": {"Sc": 1.45, "Ti": 1.18, "Sn": -1.79, "N": -2.02}, "mean_basin_volumes_Å3": {"Sc": 10.8, "Ti": 12.0, "Sn": 31.1, "N": 12.8}}, "structure": {"cell": {"a": 4.171, "c": 4.521}, "sites": [["Sc", "1a", 0, 0, 0], ["Ti", "2e", 0, 0.5, 0.5], ["Sn", "1c", 0.5, 0.5, 0], ["N", "1b", 0, 0, 0.5]], "relaxed_in": "r²SCAN", "starting_structure": "a calculated one from the Alexandria database"}, "ground_state": {"method": "r²SCAN", "program": "our DFT code", "energy_above_hull_meV_per_atom": 103, "magnetic_order": "antiferromagnetic"}, "run_times": {"this_property": ["Our DFT code, r²SCAN single point with Bader charges (10 atoms, 576 k-points, spin-polarised): 99 s on 16 vCPUs (Intel Xeon)."]}}